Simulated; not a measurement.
{"formula": "CaAgSbTe3", "space_group": "P2_1/m", "property": "spin–orbit splittings at the band edges", "method": {"name": "r²SCAN with spin–orbit coupling", "program": "dft", "known_error": "In our tests on 11 semiconductors with no atom heavier than tellurium, r²SCAN's split-off energies were typically 5% under the measured ones (in Carrier and Wei, arXiv:cond-mat/0403409), while its gaps are usually too narrow, and its spin splittings have had only one test against measurement (Sakano et al., arXiv:1205.3005)."}, "notes": ["The bands, and so the gap, were made self-consistent with spin–orbit coupling, with no atom moved.", "The crystal has an inversion, which with time reversal keeps every level twofold, so no band's spins are split.", "Coordinates of k are in the reciprocal axes of the conventional cell.", "The remaining notes are on the crystal's structure and ground state.", "r²SCAN+rVV10 puts Cu's and Ag's filled d levels too high, so such a compound's gap is typically 0.6 to 1.1 eV too narrow, and can close.", "With spin–orbit coupling a gap in r²SCAN+rVV10 is usually too narrow, so it needn't be nearer the real one than the gap without."], "caution": "Some of these results are doubtful; see the notes after them.", "values": {"r²SCAN_gap_without_the_coupling_eV": 0.93, "r²SCAN_gap_with_the_coupling_eV": 0.7, "valence_top_at": "zone-boundary point k = (0, 0, 0.5)", "conduction_bottom_at": "near k = (0.5, 0, −0.33)", "valence_spin_splitting_meV": 0, "valence_spin_splitting_coefficient_α_eV_Å": 0, "conduction_spin_splitting_meV": 0, "conduction_spin_splitting_coefficient_α_eV_Å": 0}, "structure": {"cell": {"a": 8.771, "b": 4.334, "c": 9.632, "beta": 102}, "sites": [["Ag", "2e", 0.0758, 0.25, 0.0797], ["Ca", "2e", 0.1802, 0.25, 0.7575], ["Sb", "2e", 0.6698, 0.25, 0.6532], ["Te", "2e", 0.0972, 0.25, 0.3831], ["Te", "2e", 0.5792, 0.25, 0.3379], ["Te", "2e", 0.7372, 0.25, 0.9901]], "relaxed_in": "r²SCAN+rVV10", "starting_structure": "a calculated one from the Alexandria database"}, "ground_state": {"method": "r²SCAN+rVV10", "program": "dft", "energy_above_hull_meV_per_atom": 73, "magnetic_order": "none"}, "notes_on_the_results": {"notes": ["Without the coupling, the valence edge at Γ has three levels within 641 meV. With it, the second pair of levels there lies 508 meV lower than the first, and the third 781 meV lower. The closest fit to one threefold level has a split-off energy of 330 meV. That doesn't count as a value, since levels so far apart may be unrelated, and fit by chance.", "Without the coupling, the conduction edge isn't a threefold level that lies clear of the other bands, so it gets no split-off energy."]}, "run_times": {"this_property": ["r²SCAN single point, 2 runs (12 atoms): 12 s (30 k-points) and 23 s (120 k-points) on 4 vCPUs (AMD EPYC).", "r²SCAN single point with band energies (12 atoms, 72 k-points, bands at 92 k-points): 21 s on 16 vCPUs (AMD EPYC).", "r²SCAN single point with band energies, 2 runs (12 atoms, 72 k-points): 26 s (bands at 21 k-points) and 29 s (bands at 11 k-points) on 4 vCPUs (AMD EPYC).", "r²SCAN+SOC single point with band energies (12 atoms, 36 k-points, with a search for the band edges over many further k-points): 17 s on 16 vCPUs (AMD EPYC).", "Together these used 16 vCPU-minutes."]}}